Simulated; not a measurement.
{"series": "F atoms in place of O in amorphous In–Ga–Zn oxides with In:Ga = 3:1", "what_changes": "Zn's share of the cations, and the rate of cooling where the members' names differ in it", "about": "These values are gathered from the members' own records, and the series may have further members that aren't given here. A pair of members is compared in the methods that have both. The methods disagree on it if two put it in opposite orders, each by more than any stated margin, and it's otherwise too close to tell if one is within that margin. Signs are counted likewise. A percentage is null where the mean size is within the margin. Agreement between methods doesn't show that they're right.", "quantities": [{"quantity": "the mean over sites of the barrier of the lowest hop found at charge +1 (F moves to another place), in eV", "methods_and_checks": ["Plane-wave PAW DFT in our DFT code, in periodic amorphous cells of about 72 metal atoms that a learned potential quenched and r²SCAN relaxed. r²SCAN found the structures, and the hybrids are single points there. DD-PBE0 has 1/ε∞ of exact exchange, and HISS is a double range-separated hybrid. Each site is an O that was chosen at random, apart from its cell's others. \"HSE06, relaxed\" is no single point, but has each structure converged again in HSE06. At each charge DFT relaxed starting structures about the site. Where a first round of those gave a form of the wanted sort, with an even number of electrons, a learned potential proposed more. The lowest form of that sort was taken, which needn't be the lowest in the cell. Where hops were searched, it then settled, step by step, into any lower minimum that it reaches with its charge kept, either over less than 0.2 eV or, if that minimum is no hop away, by a way no higher than its lowest hop. The film wasn't annealed about it. At +1 it's the ion F⁻ at the chosen O's site, or within 2.5 Å of it. At −1, r²SCAN searched for a form that traps two further electrons on metals, of which one lies within 4.2 Å of that site or of the ion. Where there is none, or the level (+1/−1) lies over the conduction edge, it's a shallow donor as far as this search shows, and any such trap is at most metastable. Its starts had the ion at or beside its site, so that form and level are for an ion that has had no time to diffuse away. Parting into a neutral vacancy and a distant ion is often lower, and is estimated apart, where both were calculated. That adds the vacancy's formation energy to that of the added ion that is its cell's lowest in r²SCAN, with no interaction or barrier. Charge 0 wasn't searched, since all three traps of one electron that we tested gave it to the band in a larger cell. A hop moves the defect by over 1.5 Å, or changes which anions are bonded to each other. It keeps its charge all the way, and in r²SCAN has a barrier back of at least 0.15 eV. Ways on which the charge leaves for a band weren't aimed at, and don't count. A move of under 2.5 Å counts only if the ion both loses a metal and gains one. Changing places with an O was hardly searched. A hop may only cross the void that it's in, and leaving that can take several times as much, so the lowest doesn't show how mobile it is. Its hops were aimed at places between the film's atoms. Most leave its own site vacant, though an O may move in. Those by way of a second vacancy, which may be far lower, weren't searched. A hop's barrier is r²SCAN's highest saddle over the start, with no zero-point energy or correction for images. Where it has several, those within 0.1 eV of that one were tested too, and some lower ones, as where its prefactor is large. Its rate adds the waiting time over any of them that lengthens the wait by a quarter or more in some method. An untested one may still be the slowest. A rate is along that one way, and counts no time in any minimum but the start. A hop's end may fall further. A single hop may be undone, so these aren't the activation energies of diffusion. A hop is a site's lowest of its sort in r²SCAN, even where the defect would sooner ionise. A site has no value where none of that sort was converged, and may have none where its search suggests a lower one, so those that have one needn't be typical. Nor has it one in a method in which the hop is shallow, with a filled level at its start or a counted saddle over the conduction edge or within 0.3 eV of it. Of a site's hops that end with the same sort of bonds among anions, only the lowest counts, and none does where a lower way was left unjoined. Two sites that lead to one form and hop count once. The methods share their sites, so they can agree on a difference that is only the sites' scatter. At 14 sites of seven such defects in two compositions, r²SCAN's search was repeated with about twice the starts and paths. Two, of F and Cl in an O's place, found lower starts and hadn't ended. Of the others' 14 lowest barriers, eight stayed within 0.05 eV, and six fell, by 3 to 23%, so a lower hop is often missed. Converged again in cells four times as large, in r²SCAN at the lower cutoff, 13 barriers moved by 0.06 eV (root mean square; 4% of their mean), and one of them by about 20%. Another, which moves 26 atoms, didn't converge there. At the same structures, 94 r²SCAN barriers, none of them O₂'s, differed in VASP by 0.05 eV (root mean square; 4% of their mean), and the oxide ion's by 9%. Against the RPA at the same structures, 131 barriers of F, Cl, N₂ and the oxide ion differed by 8% in r²SCAN, 4% in HSE06, 5% in DD-PBE0 and 14% in HISS (root mean squares, over their mean of 1.3 eV). These defects' prefactors weren't tested, and nor was the harmonic approximation. We know of no measured barrier or rate that is surely this defect's, so these values are unchecked."], "members": [{"member": "In:Ga:Zn = 3:1:0, cooled at 10 K/ps", "note": "Over 15 of 16 sites, with a standard error of about 0.14.", "r²SCAN": 1.74, "HSE06": 1.72, "DD-PBE0": 1.72, "HISS": 1.74, "HSE06, relaxed": 1.7}, {"member": "In:Ga:Zn = 3:1:1, cooled at 10 K/ps", "note": "Over 13 of 16 sites, with a standard error of about 0.20.", "r²SCAN": 1.51, "HSE06": 1.49, "DD-PBE0": 1.5, "HISS": 1.52, "HSE06, relaxed": 1.49}, {"member": "In:Ga:Zn = 3:1:2, cooled at 10 K/ps", "note": "Over 13 of 14 sites, with a standard error of about 0.16.", "r²SCAN": 1.25, "HSE06": 1.21, "DD-PBE0": 1.21, "HISS": 1.18, "HSE06, relaxed": 1.21}], "agreement": {"margin": 0.28, "all methods": {"on_each_member's_sign": {"agree": 3, "disagree": 0}, "on_each_pair's_order": {"agree": 1, "disagree": 0, "too_close_to_tell": 2}}, "HSE06 against r²SCAN": {"on_each_member's_sign": {"agree": 3, "disagree": 0}, "on_each_pair's_order": {"agree": 1, "disagree": 0, "too_close_to_tell": 2}, "mean_difference": -0.0267, "mean_absolute_difference_as_percent_of_the_mean_size": 1.8, "mean_absolute_difference_in_changes_between_members_as_percent_of_their_mean_size": 4.1}, "DD-PBE0 against r²SCAN": {"on_each_member's_sign": {"agree": 3, "disagree": 0}, "on_each_pair's_order": {"agree": 1, "disagree": 0, "too_close_to_tell": 2}, "mean_difference": -0.0233, "mean_absolute_difference_as_percent_of_the_mean_size": 1.6, "mean_absolute_difference_in_changes_between_members_as_percent_of_their_mean_size": 6.1}, "HISS against r²SCAN": {"on_each_member's_sign": {"agree": 3, "disagree": 0}, "on_each_pair's_order": {"agree": 1, "disagree": 0, "too_close_to_tell": 2}, "mean_difference": -0.02, "mean_absolute_difference_as_percent_of_the_mean_size": 1.8, "mean_absolute_difference_in_changes_between_members_as_percent_of_their_mean_size": 16.3}, "HSE06, relaxed against r²SCAN": {"on_each_member's_sign": {"agree": 3, "disagree": 0}, "on_each_pair's_order": {"agree": 1, "disagree": 0, "too_close_to_tell": 2}, "mean_difference": -0.0333, "mean_absolute_difference_as_percent_of_the_mean_size": 2.2, "mean_absolute_difference_in_changes_between_members_as_percent_of_their_mean_size": 4.1}}}, {"quantity": "the mean over sites of log10 of the rate per second of the lowest hop found at charge +1 (F moves to another place), at 400 °C", "methods_and_checks": ["Plane-wave PAW DFT in our DFT code, in periodic amorphous cells of about 72 metal atoms that a learned potential quenched and r²SCAN relaxed. r²SCAN found the structures, and the hybrids are single points there. DD-PBE0 has 1/ε∞ of exact exchange, and HISS is a double range-separated hybrid. Each site is an O that was chosen at random, apart from its cell's others. \"HSE06, relaxed\" is no single point, but has each structure converged again in HSE06. At each charge DFT relaxed starting structures about the site. Where a first round of those gave a form of the wanted sort, with an even number of electrons, a learned potential proposed more. The lowest form of that sort was taken, which needn't be the lowest in the cell. Where hops were searched, it then settled, step by step, into any lower minimum that it reaches with its charge kept, either over less than 0.2 eV or, if that minimum is no hop away, by a way no higher than its lowest hop. The film wasn't annealed about it. At +1 it's the ion F⁻ at the chosen O's site, or within 2.5 Å of it. At −1, r²SCAN searched for a form that traps two further electrons on metals, of which one lies within 4.2 Å of that site or of the ion. Where there is none, or the level (+1/−1) lies over the conduction edge, it's a shallow donor as far as this search shows, and any such trap is at most metastable. Its starts had the ion at or beside its site, so that form and level are for an ion that has had no time to diffuse away. Parting into a neutral vacancy and a distant ion is often lower, and is estimated apart, where both were calculated. That adds the vacancy's formation energy to that of the added ion that is its cell's lowest in r²SCAN, with no interaction or barrier. Charge 0 wasn't searched, since all three traps of one electron that we tested gave it to the band in a larger cell. A hop moves the defect by over 1.5 Å, or changes which anions are bonded to each other. It keeps its charge all the way, and in r²SCAN has a barrier back of at least 0.15 eV. Ways on which the charge leaves for a band weren't aimed at, and don't count. A move of under 2.5 Å counts only if the ion both loses a metal and gains one. Changing places with an O was hardly searched. A hop may only cross the void that it's in, and leaving that can take several times as much, so the lowest doesn't show how mobile it is. Its hops were aimed at places between the film's atoms. Most leave its own site vacant, though an O may move in. Those by way of a second vacancy, which may be far lower, weren't searched. A hop's barrier is r²SCAN's highest saddle over the start, with no zero-point energy or correction for images. Where it has several, those within 0.1 eV of that one were tested too, and some lower ones, as where its prefactor is large. Its rate adds the waiting time over any of them that lengthens the wait by a quarter or more in some method. An untested one may still be the slowest. A rate is along that one way, and counts no time in any minimum but the start. A hop's end may fall further. A single hop may be undone, so these aren't the activation energies of diffusion. A hop is a site's lowest of its sort in r²SCAN, even where the defect would sooner ionise. A site has no value where none of that sort was converged, and may have none where its search suggests a lower one, so those that have one needn't be typical. Nor has it one in a method in which the hop is shallow, with a filled level at its start or a counted saddle over the conduction edge or within 0.3 eV of it. Of a site's hops that end with the same sort of bonds among anions, only the lowest counts, and none does where a lower way was left unjoined. Rates are from harmonic transition-state theory with quantum modes and no thermal expansion, times Skodje and Truhlar's tunnelling factor for a parabolic barrier. A prefactor is one saddle's rate divided by exp(−barrier/kT), so it includes the zero-point energy, which the barrier leaves out. Every method's rate has r²SCAN's prefactor, in which any other mode within 15 cm⁻¹ of zero counts as 15. Two sites that lead to one form and hop count once. The methods share their sites, so they can agree on a difference that is only the sites' scatter. At 14 sites of seven such defects in two compositions, r²SCAN's search was repeated with about twice the starts and paths. Two, of F and Cl in an O's place, found lower starts and hadn't ended. Of the others' 14 lowest barriers, eight stayed within 0.05 eV, and six fell, by 3 to 23%, so a lower hop is often missed. Converged again in cells four times as large, in r²SCAN at the lower cutoff, 13 barriers moved by 0.06 eV (root mean square; 4% of their mean), and one of them by about 20%. Another, which moves 26 atoms, didn't converge there. At the same structures, 94 r²SCAN barriers, none of them O₂'s, differed in VASP by 0.05 eV (root mean square; 4% of their mean), and the oxide ion's by 9%. Against the RPA at the same structures, 131 barriers of F, Cl, N₂ and the oxide ion differed by 8% in r²SCAN, 4% in HSE06, 5% in DD-PBE0 and 14% in HISS (root mean squares, over their mean of 1.3 eV). These defects' prefactors weren't tested, and nor was the harmonic approximation. We know of no measured barrier or rate that is surely this defect's, so these values are unchecked."], "members": [{"member": "In:Ga:Zn = 3:1:0, cooled at 10 K/ps", "note": "Over 15 of 16 sites, with a standard error of about 1.02.", "r²SCAN": 0.1, "HSE06": 0.2, "DD-PBE0": 0.2, "HISS": 0.1, "HSE06, relaxed": 0.3}, {"member": "In:Ga:Zn = 3:1:1, cooled at 10 K/ps", "note": "Over 12 of 16 sites, with a standard error of about 1.42. Those that have it needn't be typical.", "r²SCAN": 1.9, "HSE06": 2.1, "DD-PBE0": 2.1, "HISS": 2.0, "HSE06, relaxed": 2.1}, {"member": "In:Ga:Zn = 3:1:2, cooled at 10 K/ps", "note": "Over 13 of 14 sites, with a standard error of about 1.18.", "r²SCAN": 3.0, "HSE06": 3.3, "DD-PBE0": 3.3, "HISS": 3.5, "HSE06, relaxed": 3.3}], "agreement": {"margin": 2.01, "all methods": {"on_each_member's_sign": {"agree": 1, "disagree": 0, "too_close_to_tell": 2}, "on_each_pair's_order": {"agree": 1, "disagree": 0, "too_close_to_tell": 2}}, "HSE06 against r²SCAN": {"on_each_member's_sign": {"agree": 1, "disagree": 0, "too_close_to_tell": 2}, "on_each_pair's_order": {"agree": 1, "disagree": 0, "too_close_to_tell": 2}, "mean_difference": 0.2, "mean_absolute_difference_as_percent_of_the_mean_size": null, "mean_absolute_difference_in_changes_between_members_as_percent_of_their_mean_size": null}, "DD-PBE0 against r²SCAN": {"on_each_member's_sign": {"agree": 1, "disagree": 0, "too_close_to_tell": 2}, "on_each_pair's_order": {"agree": 1, "disagree": 0, "too_close_to_tell": 2}, "mean_difference": 0.2, "mean_absolute_difference_as_percent_of_the_mean_size": null, "mean_absolute_difference_in_changes_between_members_as_percent_of_their_mean_size": null}, "HISS against r²SCAN": {"on_each_member's_sign": {"agree": 1, "disagree": 0, "too_close_to_tell": 2}, "on_each_pair's_order": {"agree": 1, "disagree": 0, "too_close_to_tell": 2}, "mean_difference": 0.2, "mean_absolute_difference_as_percent_of_the_mean_size": null, "mean_absolute_difference_in_changes_between_members_as_percent_of_their_mean_size": null}, "HSE06, relaxed against r²SCAN": {"on_each_member's_sign": {"agree": 1, "disagree": 0, "too_close_to_tell": 2}, "on_each_pair's_order": {"agree": 1, "disagree": 0, "too_close_to_tell": 2}, "mean_difference": 0.233, "mean_absolute_difference_as_percent_of_the_mean_size": null, "mean_absolute_difference_in_changes_between_members_as_percent_of_their_mean_size": null}}}, {"quantity": "the mean over sites of the level (+1/−1) from the conduction edge, in eV", "methods_and_checks": ["Plane-wave PAW DFT in our DFT code, in periodic amorphous cells of about 72 metal atoms that a learned potential quenched and r²SCAN relaxed. r²SCAN found the structures, and the hybrids are single points there. DD-PBE0 has 1/ε∞ of exact exchange, and HISS is a double range-separated hybrid. Each site is an O that was chosen at random, apart from its cell's others. \"HSE06, relaxed\" is no single point, but has each structure converged again in HSE06. At each charge DFT relaxed starting structures about the site. Where a first round of those gave a form of the wanted sort, with an even number of electrons, a learned potential proposed more. The lowest form of that sort was taken, which needn't be the lowest in the cell. Where hops were searched, it then settled, step by step, into any lower minimum that it reaches with its charge kept, either over less than 0.2 eV or, if that minimum is no hop away, by a way no higher than its lowest hop. The film wasn't annealed about it. At +1 it's the ion F⁻ at the chosen O's site, or within 2.5 Å of it. At −1, r²SCAN searched for a form that traps two further electrons on metals, of which one lies within 4.2 Å of that site or of the ion. Where there is none, or the level (+1/−1) lies over the conduction edge, it's a shallow donor as far as this search shows, and any such trap is at most metastable. Its starts had the ion at or beside its site, so that form and level are for an ion that has had no time to diffuse away. Parting into a neutral vacancy and a distant ion is often lower, and is estimated apart, where both were calculated. That adds the vacancy's formation energy to that of the added ion that is its cell's lowest in r²SCAN, with no interaction or barrier. Charge 0 wasn't searched, since all three traps of one electron that we tested gave it to the band in a larger cell. A formation energy has the Fermi level at the same method's conduction edge, counts F from ½F₂ and O from ½O₂ at rest, and has Kumagai and Oba's correction for a charge's images. A level (q/q′) is the Fermi level at which those charges' lowest forms tie. Unless they say otherwise, levels are counted from the same method's conduction edge in the perfect cell, with its atoms at rest, so a positive one is in the band. The valence edge is that cell's highest filled level, and a level under it means that the holes would rather be in the band. Two charges' forms may lie at different places, and what is calculated from both then includes the energy of that move. A site that has no such form, as one that traps nothing, has no value. Two sites that lead to one form count once. The methods share their sites, so they can agree on a difference that is only the sites' scatter. At 30 sites of ten such defects in three compositions, r²SCAN's search was repeated with up to twice the starts and other random shakes. Of their 55 forms, 51 kept their energy within 0.05 eV. The other four differed by 0.3 to 0.5 eV (20 to 35% of r²SCAN's mean gap), two each way, so a search can miss a lower form. The two that fell were among the five traps beside F or Cl, so the level (+1/−1) may well be too high, there by 0.15 eV. In cells four times as large, relaxed again in r²SCAN at the lower cutoff and with no new search, 55 formation energies moved by 0.13 eV, and 39 levels by 0.12 (root mean squares; both about 9% of that gap). Those of charged added O, of two holes and of two trapped electrons moved by up to 0.5. At the same structures, 16 r²SCAN levels differed in VASP by 0.04 eV, and 47 formation energies by 0.08 (root mean squares; 3 and 6% of that gap). From each method's conduction edge, 27 two-electron levels of added O, and of N, F or Cl in an O's place, lay on average 0.60 eV higher in r²SCAN than in the RPA with G₀W₀'s edge, and 0.42 higher in HSE06 (20 and 14% of G₀W₀'s gap). DD-PBE0's and HISS's differed from the RPA's by 2 and 4% of it (root mean squares). No energy or level of this defect in an amorphous film was compared with a measurement, so those and their trends with composition are unchecked. In crystals, the enthalpies of making ZnF₂ and GaF₃ from their metals' oxides and F₂, with O₂ given off, were compared with measured ones, at 298 K and with r²SCAN's harmonic modes. HSE06's were 2.5% off (0.05 eV for each F; a root mean square), within our bar of 0.2 eV, r²SCAN's and DD-PBE0's 3%, and HISS's 6%. In crystalline In₂O₃ and ZnO, r²SCAN's search found no form that traps further electrons. That agrees with measured films of In₂O₃ and (Mg,Zn)O, in which F is a shallow donor, though most of their F gives no carrier. HSE06's gap of amorphous InGaZnO₄ is 21% under measured ones, and DD-PBE0's and HISS's are 8 to 9% over."], "members": [{"member": "In:Ga:Zn = 3:1:0, cooled at 10 K/ps", "note": "Over 13 of 16 sites, with a standard error of about 0.11. It leaves out the 2 at which r²SCAN found no trap. At 13 of the 13 the trap is shallow in r²SCAN, and a larger cell may not hold it. Hops were searched at 16 sites, which lets a form settle lower.", "r²SCAN": 1.46, "HSE06": 1.33, "DD-PBE0": 1.02, "HISS": 1.07, "HSE06, relaxed": 1.27}, {"member": "In:Ga:Zn = 3:1:1, cooled at 10 K/ps", "note": "Over 13 of 16 sites, with a standard error of about 0.09. It leaves out the 3 at which r²SCAN found no trap. At 11 of the 13 the trap is shallow in r²SCAN, and a larger cell may not hold it. Hops were searched at 16 sites, which lets a form settle lower.", "r²SCAN": 1.21, "HSE06": 1.07, "DD-PBE0": 0.74, "HISS": 0.83, "HSE06, relaxed": 1.02}, {"member": "In:Ga:Zn = 3:1:2, cooled at 10 K/ps", "note": "Over 13 of 14 sites, with a standard error of about 0.11. It leaves out the 1 at which r²SCAN found no trap. At 12 of the 13 the trap is shallow in r²SCAN, and a larger cell may not hold it. Hops were searched at 13 sites, which lets a form settle lower.", "r²SCAN": 1.04, "HSE06": 0.88, "DD-PBE0": 0.55, "HISS": 0.65, "HSE06, relaxed": 0.83}], "agreement": {"margin": 0.16, "all methods": {"on_each_member's_sign": {"agree": 3, "disagree": 0}, "on_each_pair's_order": {"agree": 3, "disagree": 0}}, "HSE06 against r²SCAN": {"on_each_member's_sign": {"agree": 3, "disagree": 0}, "on_each_pair's_order": {"agree": 3, "disagree": 0}, "mean_difference": -0.143, "mean_absolute_difference_as_percent_of_the_mean_size": 11.6, "mean_absolute_difference_in_changes_between_members_as_percent_of_their_mean_size": 7.1}, "DD-PBE0 against r²SCAN": {"on_each_member's_sign": {"agree": 3, "disagree": 0}, "on_each_pair's_order": {"agree": 3, "disagree": 0}, "mean_difference": -0.467, "mean_absolute_difference_as_percent_of_the_mean_size": 37.7, "mean_absolute_difference_in_changes_between_members_as_percent_of_their_mean_size": 11.9}, "HISS against r²SCAN": {"on_each_member's_sign": {"agree": 3, "disagree": 0}, "on_each_pair's_order": {"agree": 3, "disagree": 0}, "mean_difference": -0.387, "mean_absolute_difference_as_percent_of_the_mean_size": 31.3, "mean_absolute_difference_in_changes_between_members_as_percent_of_their_mean_size": 2.4}, "HSE06, relaxed against r²SCAN": {"on_each_member's_sign": {"agree": 3, "disagree": 0}, "on_each_pair's_order": {"agree": 3, "disagree": 0}, "mean_difference": -0.197, "mean_absolute_difference_as_percent_of_the_mean_size": 15.9, "mean_absolute_difference_in_changes_between_members_as_percent_of_their_mean_size": 4.8}}}, {"quantity": "the mean over sites of the formation energy at charge +1, in eV", "methods_and_checks": ["Plane-wave PAW DFT in our DFT code, in periodic amorphous cells of about 72 metal atoms that a learned potential quenched and r²SCAN relaxed. r²SCAN found the structures, and the hybrids are single points there. DD-PBE0 has 1/ε∞ of exact exchange, and HISS is a double range-separated hybrid. Each site is an O that was chosen at random, apart from its cell's others. \"HSE06, relaxed\" is no single point, but has each structure converged again in HSE06. At each charge DFT relaxed starting structures about the site. Where a first round of those gave a form of the wanted sort, with an even number of electrons, a learned potential proposed more. The lowest form of that sort was taken, which needn't be the lowest in the cell. Where hops were searched, it then settled, step by step, into any lower minimum that it reaches with its charge kept, either over less than 0.2 eV or, if that minimum is no hop away, by a way no higher than its lowest hop. The film wasn't annealed about it. At +1 it's the ion F⁻ at the chosen O's site, or within 2.5 Å of it. At −1, r²SCAN searched for a form that traps two further electrons on metals, of which one lies within 4.2 Å of that site or of the ion. Where there is none, or the level (+1/−1) lies over the conduction edge, it's a shallow donor as far as this search shows, and any such trap is at most metastable. Its starts had the ion at or beside its site, so that form and level are for an ion that has had no time to diffuse away. Parting into a neutral vacancy and a distant ion is often lower, and is estimated apart, where both were calculated. That adds the vacancy's formation energy to that of the added ion that is its cell's lowest in r²SCAN, with no interaction or barrier. Charge 0 wasn't searched, since all three traps of one electron that we tested gave it to the band in a larger cell. A formation energy has the Fermi level at the same method's conduction edge, counts F from ½F₂ and O from ½O₂ at rest, and has Kumagai and Oba's correction for a charge's images. A level (q/q′) is the Fermi level at which those charges' lowest forms tie. Unless they say otherwise, levels are counted from the same method's conduction edge in the perfect cell, with its atoms at rest, so a positive one is in the band. The valence edge is that cell's highest filled level, and a level under it means that the holes would rather be in the band. Two charges' forms may lie at different places, and what is calculated from both then includes the energy of that move. A site that has no such form, as one that traps nothing, has no value. Two sites that lead to one form count once. The methods share their sites, so they can agree on a difference that is only the sites' scatter. At 30 sites of ten such defects in three compositions, r²SCAN's search was repeated with up to twice the starts and other random shakes. Of their 55 forms, 51 kept their energy within 0.05 eV. The other four differed by 0.3 to 0.5 eV (20 to 35% of r²SCAN's mean gap), two each way, so a search can miss a lower form. The two that fell were among the five traps beside F or Cl, so the level (+1/−1) may well be too high, there by 0.15 eV. In cells four times as large, relaxed again in r²SCAN at the lower cutoff and with no new search, 55 formation energies moved by 0.13 eV, and 39 levels by 0.12 (root mean squares; both about 9% of that gap). Those of charged added O, of two holes and of two trapped electrons moved by up to 0.5. At the same structures, 16 r²SCAN levels differed in VASP by 0.04 eV, and 47 formation energies by 0.08 (root mean squares; 3 and 6% of that gap). From each method's conduction edge, 27 two-electron levels of added O, and of N, F or Cl in an O's place, lay on average 0.60 eV higher in r²SCAN than in the RPA with G₀W₀'s edge, and 0.42 higher in HSE06 (20 and 14% of G₀W₀'s gap). DD-PBE0's and HISS's differed from the RPA's by 2 and 4% of it (root mean squares). No energy or level of this defect in an amorphous film was compared with a measurement, so those and their trends with composition are unchecked. In crystals, the enthalpies of making ZnF₂ and GaF₃ from their metals' oxides and F₂, with O₂ given off, were compared with measured ones, at 298 K and with r²SCAN's harmonic modes. HSE06's were 2.5% off (0.05 eV for each F; a root mean square), within our bar of 0.2 eV, r²SCAN's and DD-PBE0's 3%, and HISS's 6%. In crystalline In₂O₃ and ZnO, r²SCAN's search found no form that traps further electrons. That agrees with measured films of In₂O₃ and (Mg,Zn)O, in which F is a shallow donor, though most of their F gives no carrier. HSE06's gap of amorphous InGaZnO₄ is 21% under measured ones, and DD-PBE0's and HISS's are 8 to 9% over."], "members": [{"member": "In:Ga:Zn = 3:1:0, cooled at 10 K/ps", "note": "Over 16 of 16 sites, with a standard error of about 0.10. At 2 of the 16 sites r²SCAN found no trap for further electrons at the defect. Hops were searched at 16 sites, which lets a form settle lower.", "r²SCAN": -1.31, "HSE06": -1.15, "DD-PBE0": -0.83, "HISS": -0.78, "HSE06, relaxed": -1.1}, {"member": "In:Ga:Zn = 3:1:1, cooled at 10 K/ps", "note": "Over 16 of 16 sites, with a standard error of about 0.09. At 3 of the 16 sites r²SCAN found no trap for further electrons at the defect. Hops were searched at 16 sites, which lets a form settle lower.", "r²SCAN": -1.55, "HSE06": -1.38, "DD-PBE0": -1.05, "HISS": -1.06, "HSE06, relaxed": -1.35}, {"member": "In:Ga:Zn = 3:1:2, cooled at 10 K/ps", "note": "Over 14 of 14 sites, with a standard error of about 0.09. At 1 of the 14 sites r²SCAN found no trap for further electrons at the defect. Hops were searched at 13 sites, which lets a form settle lower.", "r²SCAN": -1.28, "HSE06": -1.09, "DD-PBE0": -0.76, "HISS": -0.77, "HSE06, relaxed": -1.05}], "agreement": {"margin": 0.14, "all methods": {"on_each_member's_sign": {"agree": 3, "disagree": 0}, "on_each_pair's_order": {"agree": 2, "disagree": 0, "too_close_to_tell": 1}}, "HSE06 against r²SCAN": {"on_each_member's_sign": {"agree": 3, "disagree": 0}, "on_each_pair's_order": {"agree": 2, "disagree": 0, "too_close_to_tell": 1}, "mean_difference": 0.173, "mean_absolute_difference_as_percent_of_the_mean_size": 12.6, "mean_absolute_difference_in_changes_between_members_as_percent_of_their_mean_size": 11.1}, "DD-PBE0 against r²SCAN": {"on_each_member's_sign": {"agree": 3, "disagree": 0}, "on_each_pair's_order": {"agree": 2, "disagree": 0, "too_close_to_tell": 1}, "mean_difference": 0.5, "mean_absolute_difference_as_percent_of_the_mean_size": 36.2, "mean_absolute_difference_in_changes_between_members_as_percent_of_their_mean_size": 14.8}, "HISS against r²SCAN": {"on_each_member's_sign": {"agree": 3, "disagree": 0}, "on_each_pair's_order": {"agree": 2, "disagree": 0, "too_close_to_tell": 1}, "mean_difference": 0.51, "mean_absolute_difference_as_percent_of_the_mean_size": 37.0, "mean_absolute_difference_in_changes_between_members_as_percent_of_their_mean_size": 14.8}, "HSE06, relaxed against r²SCAN": {"on_each_member's_sign": {"agree": 3, "disagree": 0}, "on_each_pair's_order": {"agree": 2, "disagree": 0, "too_close_to_tell": 1}, "mean_difference": 0.213, "mean_absolute_difference_as_percent_of_the_mean_size": 15.5, "mean_absolute_difference_in_changes_between_members_as_percent_of_their_mean_size": 11.1}}}, {"quantity": "the mean over sites of the formation energy at charge −1, in eV", "methods_and_checks": ["Plane-wave PAW DFT in our DFT code, in periodic amorphous cells of about 72 metal atoms that a learned potential quenched and r²SCAN relaxed. r²SCAN found the structures, and the hybrids are single points there. DD-PBE0 has 1/ε∞ of exact exchange, and HISS is a double range-separated hybrid. Each site is an O that was chosen at random, apart from its cell's others. \"HSE06, relaxed\" is no single point, but has each structure converged again in HSE06. At each charge DFT relaxed starting structures about the site. Where a first round of those gave a form of the wanted sort, with an even number of electrons, a learned potential proposed more. The lowest form of that sort was taken, which needn't be the lowest in the cell. Where hops were searched, it then settled, step by step, into any lower minimum that it reaches with its charge kept, either over less than 0.2 eV or, if that minimum is no hop away, by a way no higher than its lowest hop. The film wasn't annealed about it. At +1 it's the ion F⁻ at the chosen O's site, or within 2.5 Å of it. At −1, r²SCAN searched for a form that traps two further electrons on metals, of which one lies within 4.2 Å of that site or of the ion. Where there is none, or the level (+1/−1) lies over the conduction edge, it's a shallow donor as far as this search shows, and any such trap is at most metastable. Its starts had the ion at or beside its site, so that form and level are for an ion that has had no time to diffuse away. Parting into a neutral vacancy and a distant ion is often lower, and is estimated apart, where both were calculated. That adds the vacancy's formation energy to that of the added ion that is its cell's lowest in r²SCAN, with no interaction or barrier. Charge 0 wasn't searched, since all three traps of one electron that we tested gave it to the band in a larger cell. A formation energy has the Fermi level at the same method's conduction edge, counts F from ½F₂ and O from ½O₂ at rest, and has Kumagai and Oba's correction for a charge's images. A level (q/q′) is the Fermi level at which those charges' lowest forms tie. Unless they say otherwise, levels are counted from the same method's conduction edge in the perfect cell, with its atoms at rest, so a positive one is in the band. The valence edge is that cell's highest filled level, and a level under it means that the holes would rather be in the band. Two charges' forms may lie at different places, and what is calculated from both then includes the energy of that move. A site that has no such form, as one that traps nothing, has no value. Two sites that lead to one form count once. The methods share their sites, so they can agree on a difference that is only the sites' scatter. At 30 sites of ten such defects in three compositions, r²SCAN's search was repeated with up to twice the starts and other random shakes. Of their 55 forms, 51 kept their energy within 0.05 eV. The other four differed by 0.3 to 0.5 eV (20 to 35% of r²SCAN's mean gap), two each way, so a search can miss a lower form. The two that fell were among the five traps beside F or Cl, so the level (+1/−1) may well be too high, there by 0.15 eV. In cells four times as large, relaxed again in r²SCAN at the lower cutoff and with no new search, 55 formation energies moved by 0.13 eV, and 39 levels by 0.12 (root mean squares; both about 9% of that gap). Those of charged added O, of two holes and of two trapped electrons moved by up to 0.5. At the same structures, 16 r²SCAN levels differed in VASP by 0.04 eV, and 47 formation energies by 0.08 (root mean squares; 3 and 6% of that gap). From each method's conduction edge, 27 two-electron levels of added O, and of N, F or Cl in an O's place, lay on average 0.60 eV higher in r²SCAN than in the RPA with G₀W₀'s edge, and 0.42 higher in HSE06 (20 and 14% of G₀W₀'s gap). DD-PBE0's and HISS's differed from the RPA's by 2 and 4% of it (root mean squares). No energy or level of this defect in an amorphous film was compared with a measurement, so those and their trends with composition are unchecked. In crystals, the enthalpies of making ZnF₂ and GaF₃ from their metals' oxides and F₂, with O₂ given off, were compared with measured ones, at 298 K and with r²SCAN's harmonic modes. HSE06's were 2.5% off (0.05 eV for each F; a root mean square), within our bar of 0.2 eV, r²SCAN's and DD-PBE0's 3%, and HISS's 6%. In crystalline In₂O₃ and ZnO, r²SCAN's search found no form that traps further electrons. That agrees with measured films of In₂O₃ and (Mg,Zn)O, in which F is a shallow donor, though most of their F gives no carrier. HSE06's gap of amorphous InGaZnO₄ is 21% under measured ones, and DD-PBE0's and HISS's are 8 to 9% over."], "members": [{"member": "In:Ga:Zn = 3:1:0, cooled at 10 K/ps", "note": "Over 13 of 16 sites, with a standard error of about 0.20. At 2 of the 16 sites r²SCAN found no trap for further electrons at the defect. At 13 of the 13 the trap is shallow in r²SCAN, and a larger cell may not hold it. Hops were searched at 16 sites, which lets a form settle lower.", "r²SCAN": 1.63, "HSE06": 1.52, "DD-PBE0": 1.22, "HISS": 1.38, "HSE06, relaxed": 1.46}, {"member": "In:Ga:Zn = 3:1:1, cooled at 10 K/ps", "note": "Over 13 of 16 sites, with a standard error of about 0.18. At 3 of the 16 sites r²SCAN found no trap for further electrons at the defect. At 11 of the 13 the trap is shallow in r²SCAN, and a larger cell may not hold it. Hops were searched at 16 sites, which lets a form settle lower.", "r²SCAN": 0.82, "HSE06": 0.69, "DD-PBE0": 0.37, "HISS": 0.53, "HSE06, relaxed": 0.64}, {"member": "In:Ga:Zn = 3:1:2, cooled at 10 K/ps", "note": "Over 13 of 14 sites, with a standard error of about 0.18. At 1 of the 14 sites r²SCAN found no trap for further electrons at the defect. At 12 of the 13 the trap is shallow in r²SCAN, and a larger cell may not hold it. Hops were searched at 13 sites, which lets a form settle lower.", "r²SCAN": 0.78, "HSE06": 0.65, "DD-PBE0": 0.33, "HISS": 0.52, "HSE06, relaxed": 0.6}], "agreement": {"margin": 0.28, "all methods": {"on_each_member's_sign": {"agree": 3, "disagree": 0}, "on_each_pair's_order": {"agree": 2, "disagree": 0, "too_close_to_tell": 1}}, "HSE06 against r²SCAN": {"on_each_member's_sign": {"agree": 3, "disagree": 0}, "on_each_pair's_order": {"agree": 2, "disagree": 0, "too_close_to_tell": 1}, "mean_difference": -0.123, "mean_absolute_difference_as_percent_of_the_mean_size": 11.5, "mean_absolute_difference_in_changes_between_members_as_percent_of_their_mean_size": 2.4}, "DD-PBE0 against r²SCAN": {"on_each_member's_sign": {"agree": 3, "disagree": 0}, "on_each_pair's_order": {"agree": 2, "disagree": 0, "too_close_to_tell": 1}, "mean_difference": -0.437, "mean_absolute_difference_as_percent_of_the_mean_size": 40.6, "mean_absolute_difference_in_changes_between_members_as_percent_of_their_mean_size": 4.7}, "HISS against r²SCAN": {"on_each_member's_sign": {"agree": 3, "disagree": 0}, "on_each_pair's_order": {"agree": 2, "disagree": 0, "too_close_to_tell": 1}, "mean_difference": -0.267, "mean_absolute_difference_as_percent_of_the_mean_size": 24.8, "mean_absolute_difference_in_changes_between_members_as_percent_of_their_mean_size": 4.7}, "HSE06, relaxed against r²SCAN": {"on_each_member's_sign": {"agree": 3, "disagree": 0}, "on_each_pair's_order": {"agree": 2, "disagree": 0, "too_close_to_tell": 1}, "mean_difference": -0.177, "mean_absolute_difference_as_percent_of_the_mean_size": 16.4, "mean_absolute_difference_in_changes_between_members_as_percent_of_their_mean_size": 1.2}}}, {"quantity": "the mean over sites of the Fermi level at which the ion at charge +1 would take two electrons and part into a neutral vacancy and a distant ion, from the conduction edge, in eV", "methods_and_checks": ["Plane-wave PAW DFT in our DFT code, in periodic amorphous cells of about 72 metal atoms that a learned potential quenched and r²SCAN relaxed. r²SCAN found the structures, and the hybrids are single points there. DD-PBE0 has 1/ε∞ of exact exchange, and HISS is a double range-separated hybrid. Each site is an O that was chosen at random, apart from its cell's others. \"HSE06, relaxed\" is no single point, but has each structure converged again in HSE06. At each charge DFT relaxed starting structures about the site. Where a first round of those gave a form of the wanted sort, with an even number of electrons, a learned potential proposed more. The lowest form of that sort was taken, which needn't be the lowest in the cell. Where hops were searched, it then settled, step by step, into any lower minimum that it reaches with its charge kept, either over less than 0.2 eV or, if that minimum is no hop away, by a way no higher than its lowest hop. The film wasn't annealed about it. At +1 it's the ion F⁻ at the chosen O's site, or within 2.5 Å of it. At −1, r²SCAN searched for a form that traps two further electrons on metals, of which one lies within 4.2 Å of that site or of the ion. Where there is none, or the level (+1/−1) lies over the conduction edge, it's a shallow donor as far as this search shows, and any such trap is at most metastable. Its starts had the ion at or beside its site, so that form and level are for an ion that has had no time to diffuse away. Parting into a neutral vacancy and a distant ion is often lower, and is estimated apart, where both were calculated. That adds the vacancy's formation energy to that of the added ion that is its cell's lowest in r²SCAN, with no interaction or barrier. Charge 0 wasn't searched, since all three traps of one electron that we tested gave it to the band in a larger cell. A formation energy has the Fermi level at the same method's conduction edge, counts F from ½F₂ and O from ½O₂ at rest, and has Kumagai and Oba's correction for a charge's images. A level (q/q′) is the Fermi level at which those charges' lowest forms tie. Unless they say otherwise, levels are counted from the same method's conduction edge in the perfect cell, with its atoms at rest, so a positive one is in the band. The valence edge is that cell's highest filled level, and a level under it means that the holes would rather be in the band. Two charges' forms may lie at different places, and what is calculated from both then includes the energy of that move. A site that has no such form, as one that traps nothing, has no value. Two sites that lead to one form count once. The methods share their sites, so they can agree on a difference that is only the sites' scatter. At 30 sites of ten such defects in three compositions, r²SCAN's search was repeated with up to twice the starts and other random shakes. Of their 55 forms, 51 kept their energy within 0.05 eV. The other four differed by 0.3 to 0.5 eV (20 to 35% of r²SCAN's mean gap), two each way, so a search can miss a lower form. The two that fell were among the five traps beside F or Cl, so the level (+1/−1) may well be too high, there by 0.15 eV. In cells four times as large, relaxed again in r²SCAN at the lower cutoff and with no new search, 55 formation energies moved by 0.13 eV, and 39 levels by 0.12 (root mean squares; both about 9% of that gap). Those of charged added O, of two holes and of two trapped electrons moved by up to 0.5. At the same structures, 16 r²SCAN levels differed in VASP by 0.04 eV, and 47 formation energies by 0.08 (root mean squares; 3 and 6% of that gap). From each method's conduction edge, 27 two-electron levels of added O, and of N, F or Cl in an O's place, lay on average 0.60 eV higher in r²SCAN than in the RPA with G₀W₀'s edge, and 0.42 higher in HSE06 (20 and 14% of G₀W₀'s gap). DD-PBE0's and HISS's differed from the RPA's by 2 and 4% of it (root mean squares). No energy or level of this defect in an amorphous film was compared with a measurement, so those and their trends with composition are unchecked. In crystals, the enthalpies of making ZnF₂ and GaF₃ from their metals' oxides and F₂, with O₂ given off, were compared with measured ones, at 298 K and with r²SCAN's harmonic modes. HSE06's were 2.5% off (0.05 eV for each F; a root mean square), within our bar of 0.2 eV, r²SCAN's and DD-PBE0's 3%, and HISS's 6%. In crystalline In₂O₃ and ZnO, r²SCAN's search found no form that traps further electrons. That agrees with measured films of In₂O₃ and (Mg,Zn)O, in which F is a shallow donor, though most of their F gives no carrier. HSE06's gap of amorphous InGaZnO₄ is 21% under measured ones, and DD-PBE0's and HISS's are 8 to 9% over."], "members": [{"member": "In:Ga:Zn = 3:1:0, cooled at 10 K/ps", "note": "Over 12 of 16 sites, with a standard error of about 0.06. Those that have it needn't be typical. At 5 of the 12 the vacancy is shallow in r²SCAN. Hops were searched at 16 sites, which lets a form settle lower.", "r²SCAN": 1.09, "HSE06": 0.96, "DD-PBE0": 0.64, "HISS": 0.65, "HSE06, relaxed": 0.91}, {"member": "In:Ga:Zn = 3:1:1, cooled at 10 K/ps", "note": "Over 13 of 16 sites, with a standard error of about 0.09. At 5 of the 13 the vacancy is shallow in r²SCAN. Hops were searched at 16 sites, which lets a form settle lower.", "r²SCAN": 1.05, "HSE06": 0.87, "DD-PBE0": 0.54, "HISS": 0.58, "HSE06, relaxed": 0.82}, {"member": "In:Ga:Zn = 3:1:2, cooled at 10 K/ps", "note": "Over 11 of 14 sites, with a standard error of about 0.09. Those that have it needn't be typical. At 2 of the 11 the vacancy is shallow in r²SCAN. Hops were searched at 13 sites, which lets a form settle lower.", "r²SCAN": 0.79, "HSE06": 0.6, "DD-PBE0": 0.26, "HISS": 0.3, "HSE06, relaxed": 0.57}], "agreement": {"margin": 0.13, "all methods": {"on_each_member's_sign": {"agree": 3, "disagree": 0}, "on_each_pair's_order": {"agree": 2, "disagree": 0, "too_close_to_tell": 1}}, "HSE06 against r²SCAN": {"on_each_member's_sign": {"agree": 3, "disagree": 0}, "on_each_pair's_order": {"agree": 2, "disagree": 0, "too_close_to_tell": 1}, "mean_difference": -0.167, "mean_absolute_difference_as_percent_of_the_mean_size": 17.1, "mean_absolute_difference_in_changes_between_members_as_percent_of_their_mean_size": 20.0}, "DD-PBE0 against r²SCAN": {"on_each_member's_sign": {"agree": 3, "disagree": 0}, "on_each_pair's_order": {"agree": 2, "disagree": 0, "too_close_to_tell": 1}, "mean_difference": -0.497, "mean_absolute_difference_as_percent_of_the_mean_size": 50.9, "mean_absolute_difference_in_changes_between_members_as_percent_of_their_mean_size": 26.7}, "HISS against r²SCAN": {"on_each_member's_sign": {"agree": 3, "disagree": 0}, "on_each_pair's_order": {"agree": 2, "disagree": 0, "too_close_to_tell": 1}, "mean_difference": -0.467, "mean_absolute_difference_as_percent_of_the_mean_size": 47.8, "mean_absolute_difference_in_changes_between_members_as_percent_of_their_mean_size": 16.7}, "HSE06, relaxed against r²SCAN": {"on_each_member's_sign": {"agree": 3, "disagree": 0}, "on_each_pair's_order": {"agree": 2, "disagree": 0, "too_close_to_tell": 1}, "mean_difference": -0.21, "mean_absolute_difference_as_percent_of_the_mean_size": 21.5, "mean_absolute_difference_in_changes_between_members_as_percent_of_their_mean_size": 16.7}}}, {"quantity": "the mean over sites of the energy of filling the same site's vacancy from ½F₂, from charge 0 to +1, with electrons at the conduction edge, in eV", "methods_and_checks": ["Plane-wave PAW DFT in our DFT code, in periodic amorphous cells of about 72 metal atoms that a learned potential quenched and r²SCAN relaxed. r²SCAN found the structures, and the hybrids are single points there. DD-PBE0 has 1/ε∞ of exact exchange, and HISS is a double range-separated hybrid. Each site is an O that was chosen at random, apart from its cell's others. \"HSE06, relaxed\" is no single point, but has each structure converged again in HSE06. At each charge DFT relaxed starting structures about the site. Where a first round of those gave a form of the wanted sort, with an even number of electrons, a learned potential proposed more. The lowest form of that sort was taken, which needn't be the lowest in the cell. Where hops were searched, it then settled, step by step, into any lower minimum that it reaches with its charge kept, either over less than 0.2 eV or, if that minimum is no hop away, by a way no higher than its lowest hop. The film wasn't annealed about it. At +1 it's the ion F⁻ at the chosen O's site, or within 2.5 Å of it. At −1, r²SCAN searched for a form that traps two further electrons on metals, of which one lies within 4.2 Å of that site or of the ion. Where there is none, or the level (+1/−1) lies over the conduction edge, it's a shallow donor as far as this search shows, and any such trap is at most metastable. Its starts had the ion at or beside its site, so that form and level are for an ion that has had no time to diffuse away. Parting into a neutral vacancy and a distant ion is often lower, and is estimated apart, where both were calculated. That adds the vacancy's formation energy to that of the added ion that is its cell's lowest in r²SCAN, with no interaction or barrier. Charge 0 wasn't searched, since all three traps of one electron that we tested gave it to the band in a larger cell. A formation energy has the Fermi level at the same method's conduction edge, counts F from ½F₂ and O from ½O₂ at rest, and has Kumagai and Oba's correction for a charge's images. A level (q/q′) is the Fermi level at which those charges' lowest forms tie. Unless they say otherwise, levels are counted from the same method's conduction edge in the perfect cell, with its atoms at rest, so a positive one is in the band. The valence edge is that cell's highest filled level, and a level under it means that the holes would rather be in the band. Two charges' forms may lie at different places, and what is calculated from both then includes the energy of that move. A site that has no such form, as one that traps nothing, has no value. Two sites that lead to one form count once. The methods share their sites, so they can agree on a difference that is only the sites' scatter. At 30 sites of ten such defects in three compositions, r²SCAN's search was repeated with up to twice the starts and other random shakes. Of their 55 forms, 51 kept their energy within 0.05 eV. The other four differed by 0.3 to 0.5 eV (20 to 35% of r²SCAN's mean gap), two each way, so a search can miss a lower form. The two that fell were among the five traps beside F or Cl, so the level (+1/−1) may well be too high, there by 0.15 eV. In cells four times as large, relaxed again in r²SCAN at the lower cutoff and with no new search, 55 formation energies moved by 0.13 eV, and 39 levels by 0.12 (root mean squares; both about 9% of that gap). Those of charged added O, of two holes and of two trapped electrons moved by up to 0.5. At the same structures, 16 r²SCAN levels differed in VASP by 0.04 eV, and 47 formation energies by 0.08 (root mean squares; 3 and 6% of that gap). From each method's conduction edge, 27 two-electron levels of added O, and of N, F or Cl in an O's place, lay on average 0.60 eV higher in r²SCAN than in the RPA with G₀W₀'s edge, and 0.42 higher in HSE06 (20 and 14% of G₀W₀'s gap). DD-PBE0's and HISS's differed from the RPA's by 2 and 4% of it (root mean squares). No energy or level of this defect in an amorphous film was compared with a measurement, so those and their trends with composition are unchecked. In crystals, the enthalpies of making ZnF₂ and GaF₃ from their metals' oxides and F₂, with O₂ given off, were compared with measured ones, at 298 K and with r²SCAN's harmonic modes. HSE06's were 2.5% off (0.05 eV for each F; a root mean square), within our bar of 0.2 eV, r²SCAN's and DD-PBE0's 3%, and HISS's 6%. In crystalline In₂O₃ and ZnO, r²SCAN's search found no form that traps further electrons. That agrees with measured films of In₂O₃ and (Mg,Zn)O, in which F is a shallow donor, though most of their F gives no carrier. HSE06's gap of amorphous InGaZnO₄ is 21% under measured ones, and DD-PBE0's and HISS's are 8 to 9% over."], "members": [{"member": "In:Ga:Zn = 3:1:0, cooled at 10 K/ps", "note": "Over 12 of 16 sites, with a standard error of about 0.11. Those that have it needn't be typical. Hops were searched at 16 sites, which lets a form settle lower.", "r²SCAN": -5.02, "HSE06": -4.66, "DD-PBE0": -4.38, "HISS": -4.78, "HSE06, relaxed": -4.6}, {"member": "In:Ga:Zn = 3:1:1, cooled at 10 K/ps", "note": "Over 12 of 16 sites, with a standard error of about 0.17. Those that have it needn't be typical. Hops were searched at 16 sites, which lets a form settle lower.", "r²SCAN": -5.17, "HSE06": -4.75, "DD-PBE0": -4.46, "HISS": -4.85, "HSE06, relaxed": -4.69}, {"member": "In:Ga:Zn = 3:1:2, cooled at 10 K/ps", "note": "Over 11 of 14 sites, with a standard error of about 0.15. Those that have it needn't be typical. Hops were searched at 13 sites, which lets a form settle lower.", "r²SCAN": -4.81, "HSE06": -4.38, "DD-PBE0": -4.08, "HISS": -4.48, "HSE06, relaxed": -4.34}], "agreement": {"margin": 0.25, "all methods": {"on_each_member's_sign": {"agree": 3, "disagree": 0}, "on_each_pair's_order": {"agree": 1, "disagree": 0, "too_close_to_tell": 2}}, "HSE06 against r²SCAN": {"on_each_member's_sign": {"agree": 3, "disagree": 0}, "on_each_pair's_order": {"agree": 1, "disagree": 0, "too_close_to_tell": 2}, "mean_difference": 0.403, "mean_absolute_difference_as_percent_of_the_mean_size": 8.1, "mean_absolute_difference_in_changes_between_members_as_percent_of_their_mean_size": null}, "DD-PBE0 against r²SCAN": {"on_each_member's_sign": {"agree": 3, "disagree": 0}, "on_each_pair's_order": {"agree": 1, "disagree": 0, "too_close_to_tell": 2}, "mean_difference": 0.693, "mean_absolute_difference_as_percent_of_the_mean_size": 13.9, "mean_absolute_difference_in_changes_between_members_as_percent_of_their_mean_size": null}, "HISS against r²SCAN": {"on_each_member's_sign": {"agree": 3, "disagree": 0}, "on_each_pair's_order": {"agree": 1, "disagree": 0, "too_close_to_tell": 2}, "mean_difference": 0.297, "mean_absolute_difference_as_percent_of_the_mean_size": 5.9, "mean_absolute_difference_in_changes_between_members_as_percent_of_their_mean_size": null}, "HSE06, relaxed against r²SCAN": {"on_each_member's_sign": {"agree": 3, "disagree": 0}, "on_each_pair's_order": {"agree": 1, "disagree": 0, "too_close_to_tell": 2}, "mean_difference": 0.457, "mean_absolute_difference_as_percent_of_the_mean_size": 9.1, "mean_absolute_difference_in_changes_between_members_as_percent_of_their_mean_size": null}}}, {"quantity": "the mean over sites of the energy of filling the same site's vacancy from ½F₂, from charge +2 to +1, with electrons at the conduction edge, in eV", "methods_and_checks": ["Plane-wave PAW DFT in our DFT code, in periodic amorphous cells of about 72 metal atoms that a learned potential quenched and r²SCAN relaxed. r²SCAN found the structures, and the hybrids are single points there. DD-PBE0 has 1/ε∞ of exact exchange, and HISS is a double range-separated hybrid. Each site is an O that was chosen at random, apart from its cell's others. \"HSE06, relaxed\" is no single point, but has each structure converged again in HSE06. At each charge DFT relaxed starting structures about the site. Where a first round of those gave a form of the wanted sort, with an even number of electrons, a learned potential proposed more. The lowest form of that sort was taken, which needn't be the lowest in the cell. Where hops were searched, it then settled, step by step, into any lower minimum that it reaches with its charge kept, either over less than 0.2 eV or, if that minimum is no hop away, by a way no higher than its lowest hop. The film wasn't annealed about it. At +1 it's the ion F⁻ at the chosen O's site, or within 2.5 Å of it. At −1, r²SCAN searched for a form that traps two further electrons on metals, of which one lies within 4.2 Å of that site or of the ion. Where there is none, or the level (+1/−1) lies over the conduction edge, it's a shallow donor as far as this search shows, and any such trap is at most metastable. Its starts had the ion at or beside its site, so that form and level are for an ion that has had no time to diffuse away. Parting into a neutral vacancy and a distant ion is often lower, and is estimated apart, where both were calculated. That adds the vacancy's formation energy to that of the added ion that is its cell's lowest in r²SCAN, with no interaction or barrier. Charge 0 wasn't searched, since all three traps of one electron that we tested gave it to the band in a larger cell. A formation energy has the Fermi level at the same method's conduction edge, counts F from ½F₂ and O from ½O₂ at rest, and has Kumagai and Oba's correction for a charge's images. A level (q/q′) is the Fermi level at which those charges' lowest forms tie. Unless they say otherwise, levels are counted from the same method's conduction edge in the perfect cell, with its atoms at rest, so a positive one is in the band. The valence edge is that cell's highest filled level, and a level under it means that the holes would rather be in the band. Two charges' forms may lie at different places, and what is calculated from both then includes the energy of that move. A site that has no such form, as one that traps nothing, has no value. Two sites that lead to one form count once. The methods share their sites, so they can agree on a difference that is only the sites' scatter. At 30 sites of ten such defects in three compositions, r²SCAN's search was repeated with up to twice the starts and other random shakes. Of their 55 forms, 51 kept their energy within 0.05 eV. The other four differed by 0.3 to 0.5 eV (20 to 35% of r²SCAN's mean gap), two each way, so a search can miss a lower form. The two that fell were among the five traps beside F or Cl, so the level (+1/−1) may well be too high, there by 0.15 eV. In cells four times as large, relaxed again in r²SCAN at the lower cutoff and with no new search, 55 formation energies moved by 0.13 eV, and 39 levels by 0.12 (root mean squares; both about 9% of that gap). Those of charged added O, of two holes and of two trapped electrons moved by up to 0.5. At the same structures, 16 r²SCAN levels differed in VASP by 0.04 eV, and 47 formation energies by 0.08 (root mean squares; 3 and 6% of that gap). From each method's conduction edge, 27 two-electron levels of added O, and of N, F or Cl in an O's place, lay on average 0.60 eV higher in r²SCAN than in the RPA with G₀W₀'s edge, and 0.42 higher in HSE06 (20 and 14% of G₀W₀'s gap). DD-PBE0's and HISS's differed from the RPA's by 2 and 4% of it (root mean squares). No energy or level of this defect in an amorphous film was compared with a measurement, so those and their trends with composition are unchecked. In crystals, the enthalpies of making ZnF₂ and GaF₃ from their metals' oxides and F₂, with O₂ given off, were compared with measured ones, at 298 K and with r²SCAN's harmonic modes. HSE06's were 2.5% off (0.05 eV for each F; a root mean square), within our bar of 0.2 eV, r²SCAN's and DD-PBE0's 3%, and HISS's 6%. In crystalline In₂O₃ and ZnO, r²SCAN's search found no form that traps further electrons. That agrees with measured films of In₂O₃ and (Mg,Zn)O, in which F is a shallow donor, though most of their F gives no carrier. HSE06's gap of amorphous InGaZnO₄ is 21% under measured ones, and DD-PBE0's and HISS's are 8 to 9% over."], "members": [{"member": "In:Ga:Zn = 3:1:0, cooled at 10 K/ps", "note": "Over 14 of 16 sites, with a standard error of about 0.13. Hops were searched at 16 sites, which lets a form settle lower.", "r²SCAN": -4.08, "HSE06": -3.98, "DD-PBE0": -4.33, "HISS": -4.69, "HSE06, relaxed": -4.0}, {"member": "In:Ga:Zn = 3:1:1, cooled at 10 K/ps", "note": "Over 12 of 16 sites, with a standard error of about 0.15. Those that have it needn't be typical. Hops were searched at 16 sites, which lets a form settle lower.", "r²SCAN": -4.33, "HSE06": -4.23, "DD-PBE0": -4.6, "HISS": -4.89, "HSE06, relaxed": -4.26}, {"member": "In:Ga:Zn = 3:1:2, cooled at 10 K/ps", "note": "Over 11 of 14 sites, with a standard error of about 0.16. Those that have it needn't be typical. Hops were searched at 13 sites, which lets a form settle lower.", "r²SCAN": -4.37, "HSE06": -4.29, "DD-PBE0": -4.66, "HISS": -4.99, "HSE06, relaxed": -4.31}], "agreement": {"margin": 0.23, "all methods": {"on_each_member's_sign": {"agree": 3, "disagree": 0}, "on_each_pair's_order": {"agree": 1, "disagree": 0, "too_close_to_tell": 2}}, "HSE06 against r²SCAN": {"on_each_member's_sign": {"agree": 3, "disagree": 0}, "on_each_pair's_order": {"agree": 2, "disagree": 0, "too_close_to_tell": 1}, "mean_difference": 0.0933, "mean_absolute_difference_as_percent_of_the_mean_size": 2.2, "mean_absolute_difference_in_changes_between_members_as_percent_of_their_mean_size": null}, "DD-PBE0 against r²SCAN": {"on_each_member's_sign": {"agree": 3, "disagree": 0}, "on_each_pair's_order": {"agree": 2, "disagree": 0, "too_close_to_tell": 1}, "mean_difference": -0.27, "mean_absolute_difference_as_percent_of_the_mean_size": 6.3, "mean_absolute_difference_in_changes_between_members_as_percent_of_their_mean_size": null}, "HISS against r²SCAN": {"on_each_member's_sign": {"agree": 3, "disagree": 0}, "on_each_pair's_order": {"agree": 1, "disagree": 0, "too_close_to_tell": 2}, "mean_difference": -0.597, "mean_absolute_difference_as_percent_of_the_mean_size": 14.0, "mean_absolute_difference_in_changes_between_members_as_percent_of_their_mean_size": null}, "HSE06, relaxed against r²SCAN": {"on_each_member's_sign": {"agree": 3, "disagree": 0}, "on_each_pair's_order": {"agree": 2, "disagree": 0, "too_close_to_tell": 1}, "mean_difference": 0.07, "mean_absolute_difference_as_percent_of_the_mean_size": 1.6, "mean_absolute_difference_in_changes_between_members_as_percent_of_their_mean_size": null}}}]}